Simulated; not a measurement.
{"formula": "Lu2MgCrO6", "space_group": "P-1", "property": "magnetocrystalline anisotropy and orbital moments", "method": {"name": "r²SCAN with spin–orbit coupling, in the projected form, by second variation", "program": "dft", "known_error": "Our tests hardly cover such a crystal, and so don't give its error. r²SCAN has no unique form for spins that can tilt. On 60 random magnets with small cells, in the DFT code but with older PAW data and coarser k-meshes, the spin–orbit part in its multicollinear form, which we trust less, differed from the projected form's by a median of 21%, and had the other sign for 6. In the projected form, second variation came within 10% of self-consistent runs for 56 of the 58 of those that had both."}, "notes": ["These values belong to the calculated collinear order, which may well not be the real one, and another order would have others.", "In the calculated order, spins are parallel out to 5.29 Å, and opposed in all of the Cr–Cr pairs at 5.34 Å and in 2/3 at 5.39 Å. The real crystal's pattern can be another.", "Spin–orbit coupling is added to the collinear state by second variation. In r²SCAN the spin moments within atomic spheres are Cr ±1.65 μB. This calculation leaves out the U, so its moments and gap differ from the ground state's. Without spin–orbit coupling, and on a rough k-mesh, the gap is about 0.7 eV.", "An element's sites are numbered as they come in the structure.", "The remaining notes are on the crystal's structure and ground state.", "r²SCAN+U can choose the wrong magnetic order, or give one to a crystal that really has none.", "With a U, an order of the d orbitals can distort a crystal far more than it really does."], "caution": "Some of these results are doubtful; see the notes after them.", "values": {"anisotropy_constant_MJ_per_m3": 0.079, "anisotropy_energy_meV_per_magnetic_atom": 0.053, "easy_axis": "[0.63 1 0.53]", "hard_axis": "[0.44 −0.24 1]", "direction_is_clear_of_the_known_error": null, "orbital_moments_μB": {"spins along [0.63 1 0.53]": {"Cr": -0.035}, "spins along [1 0.16 0.02]": {"Cr": -0.032}}}, "structure": {"cell": {"a": 5.295, "b": 5.295, "c": 5.344, "alpha": 91.21, "beta": 119.16, "gamma": 118.74}, "sites": [["Lu", "2i", 0.4981, 0.7163, 0.2482], ["Mg", "1a", 0, 0, 0], ["Cr", "1g", 0, 0.5, 0.5], ["O", "2i", 0.1349, 0.3251, 0.8171], ["O", "2i", 0.1424, 0.3271, 0.3287], ["O", "2i", 0.4672, 0.856, 0.7373]], "relaxed_in": "r²SCAN+U (U = 1 eV on Cr)", "starting_structure": "a calculated one from the Alexandria database"}, "ground_state": {"method": "r²SCAN+U", "program": "dft", "energy_above_hull_meV_per_atom": 89, "magnetic_order": "antiferromagnetic", "kind_of_order_is_decided_in_this_method": false}, "notes_on_the_results": {"notes": ["These values may be far off, even in sign, since it is an insulator whose Cr has 2 of one spin's d orbitals, and none of the other's, over 80% full.", "The easiest direction comes out as [0.63 1 0.53]. Spins along [1 0.16 0.02] cost 0.053 meV per magnetic atom more, and along [0.44 −0.24 1], the hardest, 0.209. The barrier between the first two is K = 0.079 MJ/m³, to within about 0.001 from the k-points and their smearing. In our tests on insulators semilocal functionals have missed by as much as this K, so which direction is easiest is in some doubt.", "In meV per magnetic atom, the energy along [1 0.16 0.02] less that along [0.63 1 0.53] is made of +0.056 from spin–orbit coupling in second variation and −0.003 from the dipolar fields between the atoms (without a sample's shape). Half the change in each element's spin–orbit energy is Lu +0.016, Mg +0.000, Cr +0.034, O +0.006. That splits what two elements cause together equally between them, and would add up to the first part if second order were exact.", "Orbital moments are means over a site's atoms, projected on orthogonalised (Löwdin) atomic orbitals, in second variation, and positive where parallel to the atom's spin.", "The dipolar part is summed over the spin density of the run without spin–orbit coupling. It leaves out each atom's field on itself, taking an atom to be all the points that lie nearest to it. With touching spheres as the atoms, it would be −0.002 meV per magnetic atom, in place of −0.003.", "In its projected form, r²SCAN sees the spin density only along the direction that is being tested, so a tilt of the spins away from that direction has no exchange field.", "The finest k-mesh has 600 points, with a smearing of 0.05 eV. The directions are compared by their free energies at that smearing. The PAW data and the cutoff, of 594 eV, are the defaults of the DFT code.", "The anisotropy is for 0 K, and includes the dipolar energy. We haven't tested the orbital moments against measurements. The anisotropy belongs to the distorted crystal, and can be quite different in space group C2/m, with which the relaxation began.", "The remaining notes are on the crystal's structure and ground state.", "The crystal's relaxation began in space group C2/m with 10 atoms in the primitive cell, and didn't keep that symmetry.", "The magnetic order is undecided, since the lowest states are too close to rank with confidence.", "The gap depends on the order: in r²SCAN+U and on the same k-points, another state, with a net moment of 2.0 μB per formula unit, has a gap that is 0.34 eV narrower.", "In our tests on oxides of tetravalent or pentavalent Cr, so narrow a gap in r²SCAN with a U was typically a quarter of HSE06's. So it may be several times too narrow, though the only one that we could set against measurement was too wide."]}, "run_times": {"this_property": ["r²SCAN single point (20 atoms, 75 k-points, spin-polarised): 28 s on 8 vCPUs (Intel Xeon).", "NumPy and SciPy, dipolar sum over the spin density: 6 s on 8 vCPUs (Intel Xeon).", "r²SCAN single point with force-theorem magnetic anisotropy, continued from the converged state (20 atoms, 75 k-points, 600-point k-mesh for the non-self-consistent bands, spin-polarised): 6.9 min on 8 vCPUs (Intel Xeon).", "Together these used 60 vCPU-minutes."]}}